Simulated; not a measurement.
{"formula": "RbMgH2F", "space_group": "P4/mmm", "property": "effective masses", "method": {"name": "r²SCAN without spin–orbit coupling or phonons, as the bare bands' conductivity masses, averaged over each edge's carriers at 300 K", "program": "The DFT code and BoltzTraP2 26.3.1", "known_error": "In our tests against HSE06 with spin–orbit coupling, r²SCAN's mean masses were 8% off for the electrons of 12 semiconductors and 13% off for the holes of nine, which were mostly too light."}, "notes": ["A carrier's mass is the harmonic mean over directions.", "The distance to the next band is the least at one k-point, among the states within 0.1 eV of the edge.", "The remaining notes are on the crystal's structure and ground state.", "The gap in r²SCAN is typically 20 to 30% too narrow, by our tests."], "values": {"electron_mass_mₑ": 0.43, "electron_masses_by_direction_mₑ": {"in the ab plane": 0.36, "along c": 0.71}, "electron_density_of_states_mass_mₑ": 0.44, "effective_density_of_conduction_states_at_300_K_per_cm3": 7.4e+18, "conduction_bottom_at": "M", "distance_to_the_next_conduction_band_eV": 1.02, "hole_mass_mₑ": 0.74, "hole_masses_by_direction_mₑ": {"in the ab plane": 0.56, "along c": 1.9}, "hole_density_of_states_mass_mₑ": 0.81, "effective_density_of_valence_states_at_300_K_per_cm3": 1.8e+19, "valence_top_at": "Z", "distance_to_the_next_valence_band_eV": 2.06}, "structure": {"cell": {"a": 4.078, "c": 4.098}, "sites": [["Rb", "1a", 0, 0, 0], ["Mg", "1d", 0.5, 0.5, 0.5], ["H", "2e", 0, 0.5, 0.5], ["F", "1c", 0.5, 0.5, 0]], "relaxed_in": "r²SCAN", "starting_structure": "a calculated one from the Alexandria database"}, "ground_state": {"method": "r²SCAN", "program": "dft", "energy_above_hull_meV_per_atom": 25, "magnetic_order": "none"}, "run_times": {"this_property": ["r²SCAN single point with band energies, 6 runs (5 atoms, 128 k-points): from 5 s (bands at 39 k-points) to 12 s (bands at 320 k-points) on 4 vCPUs (Intel Xeon), summing to 51 s.", "BoltzTraP2, band interpolation and Boltzmann transport (5 atoms, 2 bands, 310 irreducible k-points): 25 s on 4 vCPUs (AMD EPYC).", "Together these used 5.1 vCPU-minutes."]}}